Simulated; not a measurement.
{"formula": "PdSb2O6", "space_group": "P321", "property": "magnetic ground state among collinear orders", "method": {"name": "r²SCAN", "program": "dft", "known_error": "On oxides and halides that come out as metals without a U in our tests, it told rightly whether a magnet has a net moment or is an antiferromagnet in 25 of 44, and gave moments to 32 of 38 that have no magnetic order. Its competing phases and elements may have used any of our builds. Put on one zero, their energies agreed within 0.13 meV per atom in nine of ten, but about one magnetic run in fifty ended in another state."}, "notes": ["The moments are spins alone, and a site's is that within a sphere whose radius is about 0.4 of its atom's shortest bond.", "A label such as Pd1 counts that element's sites, in the structure's order.", "The values with spin–orbit coupling rest on a further run, with no atom moved and the spins started along c. All the others leave it out.", "Without a U, r²SCAN can turn an insulating oxide or halide with moments into a metal.", "r²SCAN can give a metal moments that are too large, or that the real one lacks, and can choose the wrong order."], "caution": "Some of these results are doubtful; see the notes after them.", "structure": {"cell": {"a": 8.947, "c": 4.506}, "sites": [["Pd", "1a", 0, 0, 0], ["Pd", "2d", "1/3", "2/3", 0.4995], ["Sb", "3e", 0.3487, 0, 0], ["Sb", "3f", 0.6826, 0, 0.5], ["O", "6g", 0.0957, 0.5595, 0.251], ["O", "6g", 0.11, 0.238, 0.2461], ["O", "6g", 0.2135, 0.4288, 0.7489]], "relaxed_in": "r²SCAN", "starting_structure": "a calculated one from the Alexandria database"}, "values": {"magnetic_order": "antiferromagnetic", "kind_of_order_is_decided_in_this_method": false, "net_moment_μB_per_formula_unit": 0.0, "site_moments_μB": {"Pd1": [1.25, -1.25], "Pd2": [1.21, -1.21], "O1": [0.08, -0.08], "O2": [0.09, -0.09], "O3": [0.08, -0.08]}, "with_spin_orbit": {"sizes_of_spin_moments_μB": {"Pd": 1.23}}, "without_it_on_the_same_k_points": {"sizes_of_spin_moments_μB": {"Pd": 1.24}}, "list_of_orders": [{"order": "parallel spins", "energy_meV_per_magnetic_atom": 0}, {"order": "the ground state's order (spins opposed in none of the Pd1–Pd1 pairs at 4.51 Å, 2/3 of the Pd2–Pd2 pairs at 5.17 Å and 1/3 of the Pd1–Pd2 pairs at 5.64 Å)", "energy_meV_per_magnetic_atom": 0.1}, {"order": "spins opposed in all of the Pd1–Pd1 pairs at 4.51 Å, none of the Pd2–Pd2 pairs at 5.17 Å and half of the Pd1–Pd2 pairs at 5.64 Å", "energy_meV_per_magnetic_atom": 0.6}]}, "ground_state": {"method": "r²SCAN", "program": "dft", "energy_above_hull_meV_per_atom": 90}, "notes_on_the_results": {"notes": ["By their coarse meshes of k-points, the list's energies can be several meV off.", "The crystal lies 90 meV per atom above another structure of this formula, one built by analogy with a form of NiSb₂O₆, in space group P4_2/mnm.", "The magnetic order is undecided, since the lowest states are too close to rank with confidence. One of them has a net moment of 0.6 μB per formula unit, and the values are for another. Spins are parallel out to 4.51 Å, and opposed in 2/3 of the Pd2–Pd2 pairs at 5.17 Å and in 1/3 of the Pd1–Pd2 pairs at 5.64 Å. The spins form (100) layers 2.6 Å apart, three up and three down.", "This is the lowest state found from 11 collinear starts. The list's distances and energies, per Pd, are from rougher runs with fewer k-points, on the structure relaxed from parallel spins. With the two compared states relaxed and with the full k-points, this state lies 1.9 meV per Pd below parallel spins. The list leaves out further states, from +1.9 up."]}}